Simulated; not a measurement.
{"formula": "Nb0.722Ta0.278S3", "space_group": "P2_1/m", "property": "random alloy", "of": {"alloy": "Nb1-xTaxS3", "x": 0.278}, "method": {"name": "r²SCAN+rVV10 on a special quasirandom cell of 72 atoms, at 0 K and without the entropy of mixing", "program": "The DFT code, and icet 4.0 for the arrangement", "known_error": "We have no test on such alloys, and in our tests on eight alloys of two metals, the mixing energy missed the measured or fitted one by 17 meV per atom on average, and by 48 in Cu–Au."}, "notes": ["Neither end member was found to have moments, and the cell was calculated without spin.", "The distances are means over each shared site's 8 nearest atoms.", "Ta could take 3 kinds of site, and which it prefers wasn't sought.", "The formation energy is relative to bcc Nb, bcc Ta and orthorhombic S₈."], "values": {"mixing_energy_meV_per_atom": -2.7, "interaction_parameter_eV_per_shared_site": -0.053, "formation_energy_eV_per_atom": -0.974, "density_g_per_cm3": 4.71, "volume_Å3_per_atom": 18.84, "volume_above_vegards_law_percent": 0.1, "mean_nearest_neighbour_distances_Å": {"Nb–S": 2.55, "Ta–S": 2.54}}, "structure": {"cell": {"a": 9.579, "b": 3.356, "c": 14.761, "beta": 107.64}, "sites": [[{"Nb": 0.722, "Ta": 0.278}, "2e", 0.0241, 0.25, 0.3814], [{"Nb": 0.722, "Ta": 0.278}, "2e", 0.3385, 0.25, 0.0406], [{"Nb": 0.722, "Ta": 0.278}, "2e", 0.395, 0.25, 0.7033], ["S", "2e", 0.1274, 0.25, 0.5644], ["S", "2e", 0.4042, 0.25, 0.2235], ["S", "2e", 0.4612, 0.25, 0.9056], ["S", "2e", 0.5839, 0.25, 0.4146], ["S", "2e", 0.771, 0.25, 0.253], ["S", "2e", 0.772, 0.25, 0.6011], ["S", "2e", 0.8266, 0.25, 0.0691], ["S", "2e", 0.8403, 0.25, 0.932], ["S", "2e", 0.9327, 0.25, 0.7341]], "relaxed_in": "r²SCAN+rVV10", "starting_structure": "one between the relaxed NbS3 and TaS3, both begun in the structure of NbS3, which is a calculated one from the Materials Project"}, "ground_state": {"method": "r²SCAN+rVV10", "program": "dft", "energy_above_hull_meV_per_atom": 0}, "notes_on_the_results": {"notes": ["The mixing energy takes the end members on the cell's own k-points, and would be −2.3 meV per atom with them on their usual meshes. In our tests on small cells of metals, the k-points left errors of up to 4 meV per atom in the mixing energy.", "The structure is the supercell's average, in NbS3's symmetry, and the atoms lie up to 0.07 Å from its sites. A learned potential took the relaxation's first steps, and DFT finished it."]}, "run_times": {"this_property": ["r²SCAN+rVV10 single point, 4 runs (24 atoms): from 7 s (72 k-points, light settings) to 13 s (72 k-points, spin-polarised, light settings) on 16 vCPUs (AMD EPYC), summing to 43 s.", "r²SCAN+rVV10 relaxation, 2 runs (24 atoms): 26 s (84 k-points, 9 steps) and 28 s (192 k-points, 6 steps) on 16 vCPUs (AMD EPYC).", "r²SCAN+rVV10 single point with band energies (24 atoms, 96 k-points, bands at 162 k-points): 18 s on 16 vCPUs (AMD EPYC).", "The learned potential PET-MAD, first guess at the structure, which DFT may not use (24 atoms): 18 s on 4 vCPUs (AMD EPYC).", "r²SCAN+rVV10 single point, 8 runs: from 7 s (24 atoms, 72 k-points, light settings) to 2.4 min (72 atoms, 72 k-points) on 16 vCPUs (AMD EPYC), summing to 4.1 min.", "r²SCAN+rVV10 relaxation, 5 runs: from 14 s (24 atoms, 30 k-points, 7 steps) to 2.9 min (72 atoms, 36 k-points, 6 steps) on 16 vCPUs (AMD EPYC), summing to 4.6 min.", "r²SCAN+rVV10 single point with band energies (24 atoms, 96 k-points, bands at 162 k-points): 22 s on 16 vCPUs (AMD EPYC).", "The learned potential PET-MAD, relaxations of the shaken end members, with the choice of their supercell (72 atoms): 75 s on 4 vCPUs (AMD EPYC).", "icet and the learned potential PET-MAD, search for a special quasirandom structure, and its relaxation to start DFT from (72 atoms): 95 s on 4 vCPUs (AMD EPYC).", "r²SCAN+rVV10 relaxation, unconverged (72 atoms, 36 k-points, 6 steps): 5.3 min on 16 vCPUs (AMD EPYC).", "Together these used 4.6 vCPU-hours.", "Its runs, timed or not, include those on its pure end members."]}}